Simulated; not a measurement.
{"property": "formation energy and charge levels of a defect in a 2D semiconductor or insulator", "host": "monolayer WS₂ (2H) under 2% biaxial tension", "formula": "WS2", "defect": "an interstitial of W inside the layer", "symbol": "W_i", "series": ["Interstitials in monolayer WS₂ under 2% biaxial tension, with what is put in changing", "W_i in monolayer WS₂, with the biaxial strain changing"], "method": "Plane-wave PAW DFT in our DFT code, on a free-standing monolayer that repeats only in its plane, with no symmetry and no vibrations. r²SCAN+rVV10 made 83 rough relaxations in a cell of 48 sites at one k-point, from different sites, remade bonds, random moves and net spins, and from the lowest neutral shapes among 120 relaxations in the learned potential PET-MAD and in another. r²SCAN+rVV10 relaxed the lowest few at each charge in the main cell of 108 sites at Γ, and HSE06, which has no dispersion here, relaxed the lowest few of those, and each charge's shape at the next. r²SCAN+rVV10 also tried HSE06's lowest. rev-vdW-DF2 relaxed only r²SCAN+rVV10's lowest, or failing that HSE06's. Each of these three functionals has its own lattice, which is strained and held. Forces were brought under 0.025 eV/Å. The charges from −2 to +2 were tried. The screened hybrid is a single point on HSE06's structure. It is r²SCAN with a share of exact exchange that follows the sheet's calculated screening, from 6% at short range to 100% at long range. Spin–orbit coupling is only in the values that name it, which are single points with any moment along the normal. Each listed charge's lowest state in the main cell was tested by our DFT code's search for lower electronic states. A charged cell is corrected to a lone defect by our own form of the dielectric-slab correction (after Komsa and others, Phys. Rev. X 4, 031044), with r²SCAN+rVV10's static polarisabilities and the far atoms' potentials.", "lab_check_and_known_error": "This kind missed its lab check for levels, sites and ionisation energies, and passed it for the type of doping. The levels were measured by tunnelling in Mo and W dichalcogenides on substrates, while these sheets are free, and are themselves uncertain by 0.1 to 0.35 eV. With spin–orbit shifts added, HSE06's one-electron levels missed 21 measured depths by 0.30 eV on average (14% of the gap, against a mark of 10%), mostly by being shallower, and ordered 87% of clearly different pairs rightly. Its charge transition levels missed 12 by 0.29 eV (15%), the screened hybrid's by 0.27 (14%), and both ordered only 55% rightly. HSE06 had the measured type of doping in 24 of 26 cases, and the site, shape or spin in 10 of 14, some of them measured on thicker crystals, and two hosts' ionisation energies missed by 3% on average. Before doubtful measurements were set aside those were 25 of 29, 10 of 15 and, for three hosts, 6%. No formation energy was checked against a measurement. In r²SCAN+rVV10, and mostly in Mo and W dichalcogenides, a cell about twice as large moved formation energies and levels by 0.02 eV on average (under 1% of the mean energy or gap), though a shallow carrier's can move by 0.2. In that functional VASP repeated 49 formation energies to 0.02 eV on average (0.7% of their mean size), and 99 levels to under 0.01 eV (0.3% of the gap). In 59 cases from across this kind, a search with three times the starts found an HSE06 state that was over 0.1 eV lower (4% of a typical gap) at 10 of 195 charges, by up to 0.85 eV, though at none in a Mo or W dichalcogenide.", "definitions": "A defect counts as named while its guests stay near their sites and no other atom leaves its own by most of a bond. Other defects of the same atoms, such as swaps, weren't searched in full. Charge transition levels are thermodynamic, between the lowest shapes and spins found at each charge, and include the weakly screened energy of charging a sheet in vacuum. Of the band gaps, only the screened hybrid's and G₀W₀'s have that energy too, so a level just beyond another method's edge (a negative depth) can be inside a free sheet's gap. The screened hybrid's depths can be a few tenths of an eV too large, as its gap is mostly wider than G₀W₀'s and lacks spin–orbit coupling. A substrate or a dielectric would narrow the gap, and make donors and acceptors shallower. A carrier spreads over the cell if its mean weight on the outer half of the atoms is over 60% of that on all. A charge that is only such a carrier isn't counted, and a method that doesn't hold a charge has no value for its levels. A defect that is positive at mid-gap acts as a donor, and one that is negative as an acceptor, while a neutral one may still be a deep trap. There two charges are given where a level lies within 0.1 eV, and a neutral defect's spread carrier counts as given up. The screening length is 2π times the in-plane polarisability. One-electron levels are Kohn–Sham eigenvalues above that method's valence band, aligned by the far atoms with no charge correction. They're among the ten bands on either side of the last filled one, less those that spread over the cell. Without spin or spin–orbit coupling each holds two electrons. HSE06's solid reservoirs have r²SCAN+rVV10's cells, which are scaled to its own minimum unless they hold layers, chains or molecules. In a limit that is rich in one of the host's elements, the monolayer sets the other's, and no further compound is considered. A method in which the monolayer is unstable against its elements has no such limits. Heights count from the bent sheet, and nearest atoms are in Å from the defect's middle, with z along the normal. Moments are Hirshfeld's. A small v is a vacancy.", "notes": ["In HSE06 and r²SCAN+rVV10 neutral W_i is metastable, since the same atoms are lower as another defect, which is described at the end. No barrier between them was calculated, and no other neutral value is of that form.", "In HSE06 the level to the charge +2 lies well inside the valence band, and isn't listed.", "At the charge -1, r²SCAN+rVV10 didn't hold a further electron at the defect.", "At the charge -2, r²SCAN+rVV10 didn't hold a further electron at the defect."], "host_values": {"lattice_constants_Å": {"HSE06": [3.222], "r²SCAN+rVV10": [3.233], "rev-vdW-DF2": [3.237]}, "bonds_in_HSE06_Å": {"W–S": [2.41]}, "band_gap_eV": {"HSE06": 1.87, "screened hybrid": 2.42, "r²SCAN+rVV10": 1.47, "rev-vdW-DF2": 1.45, "r²SCAN+rVV10 with spin–orbit coupling": 1.43}, "valence_band_from_the_vacuum_eV": {"HSE06": -6.02, "screened hybrid": -6.32, "r²SCAN+rVV10": -5.82, "rev-vdW-DF2": -5.87, "r²SCAN+rVV10 with spin–orbit coupling": -5.79}, "static_screening_length_in_r²SCAN+rVV10_Å": 39.2, "formation_energy_eV_per_formula_unit": {"HSE06": -2.7, "r²SCAN+rVV10": -2.51, "rev-vdW-DF2": -2.45}}, "formation_energy_when_neutral_eV": {"caution": "Some of these results are doubtful; see the notes after them.", "from bcc W": {"HSE06": 5.19, "r²SCAN+rVV10": 5.07, "rev-vdW-DF2": 4.87}, "W-rich": {"HSE06": 5.19, "r²SCAN+rVV10": 5.07, "rev-vdW-DF2": 4.87}, "S-rich": {"HSE06": 7.89, "r²SCAN+rVV10": 7.58, "rev-vdW-DF2": 7.32}, "notes_on_the_results": {"caution": ["At the charge 0 the same atoms were 0.8 eV lower as another defect, in HSE06, which isn't counted."]}}, "energy_released_as_the_free_neutral_atom_joins_the_sheet_eV": {"HSE06": 2.47, "r²SCAN+rVV10": 3.28, "rev-vdW-DF2": 3.86}, "charge_with_the_Fermi_level_at_mid_gap": {"HSE06": "0", "screened hybrid": "0", "r²SCAN+rVV10": "0", "rev-vdW-DF2": "0"}, "charges_stable_within_the_gap": {"HSE06": [1, 0], "screened hybrid": [1, 0]}, "charge_transition_levels": [{"transition": "(+1/0)", "caution": "Some of these results are doubtful; see the notes after them.", "from_the_vacuum_eV": {"HSE06": -5.86, "screened hybrid": -5.86, "r²SCAN+rVV10": -5.82, "rev-vdW-DF2": -5.89, "r²SCAN+rVV10 with spin–orbit coupling": -5.82}, "above_the_valence_band_eV": {"HSE06": 0.16, "screened hybrid": 0.46, "r²SCAN+rVV10": -0.01, "rev-vdW-DF2": -0.03, "r²SCAN+rVV10 with spin–orbit coupling": -0.03}, "below_the_conduction_band_eV": {"HSE06": 1.71, "screened hybrid": 1.96, "r²SCAN+rVV10": 1.48, "rev-vdW-DF2": 1.48, "r²SCAN+rVV10 with spin–orbit coupling": 1.46}, "notes_on_the_results": {"caution": ["At the charge 0 the same atoms were 0.8 eV lower as another defect, in HSE06, which isn't counted."]}}], "agreement_of_the_methods": "HSE06, r²SCAN+rVV10 and rev-vdW-DF2 agree on the sign of the formation energy from the elements, and span 0.32 eV, or 6% of the largest. HSE06, screened hybrid, r²SCAN+rVV10 and rev-vdW-DF2 agree on its charge at mid-gap. From the vacuum, the 4 functionals' (+1/0) levels span 0.07 eV, or 4% of HSE06's gap.", "states": [{"charge": 1, "method": "HSE06", "net_spin_μB": 1, "structure": "One W lies 1.12 Å along the normal from a site of W, with 7 W at 2.23 and 3.50 (×6) Å and 3 S at 2.30 Å. From it, that site's other neighbours are 3 S at 3.58 Å. One W lies 1.12 Å along the normal from a site of W, with 7 W at 2.23 and 3.50 (×6) Å and 3 S at 2.30 Å.", "largest_moments_μB": ["W 0.13", "W 0.13", "W 0.13", "W 0.13", "W 0.13", "W 0.13"], "Bader_charges_e": ["W +1.09", "W +1.08"], "one_electron_levels_in_the_gap_eV": {"HSE06": ["0.11: up, filled, 62% on W, 38% on S", "1.85 (×2): up, empty, 69% on W, 31% on S", "0.68: down, empty, 63% on W, 37% on S", "1.85 (×2): down, empty, 68% on W, 32% on S"], "r²SCAN+rVV10 with spin–orbit coupling": ["0.08 (×2): filled", "0.34: empty", "1.29 (×2): empty", "1.34 (×2): empty"]}, "charge_correction_eV": 0.8, "nearest_atoms": ["W 0.00 0.00 -1.12", "W 0.00 0.00 1.11", "S 0.00 2.22 1.69", "S 0.00 2.22 -1.69", "S 1.92 -1.11 1.69", "S 1.92 -1.12 -1.70", "S -1.93 -1.11 1.69", "S -1.93 -1.11 -1.69", "W -3.32 -0.03 0.00", "W -1.68 -2.86 0.00", "W -1.64 2.88 0.00", "W 1.68 -2.86 0.00", "W 3.31 -0.03 0.00", "W 1.63 2.88 0.00"]}, {"charge": 0, "method": "HSE06", "net_spin_μB": 0, "structure": "One W lies 1.12 Å along the normal from a site of W, with 7 W at 2.24 and 3.49 (×6) Å and 3 S at 2.30 Å. From it, that site's other neighbours are 3 S at 3.60 Å. One W lies 1.12 Å along the normal from a site of W, with 7 W at 2.24 and 3.49 (×6) Å and 3 S at 2.30 Å.", "Bader_charges_e": ["W +1.11", "W +1.11"], "one_electron_levels_in_the_gap_eV": {"HSE06": ["0.09 (×2): filled, 72% on W, 28% on S", "0.37: filled, 62% on W, 38% on S"], "r²SCAN+rVV10 with spin–orbit coupling": ["0.20 (×2): filled", "0.32 (×2): filled"]}, "nearest_atoms": ["W 0.00 0.00 -1.12", "W 0.00 0.00 1.12", "S 0.00 2.21 1.72", "S 0.00 2.22 -1.72", "S 1.92 -1.11 1.72", "S 1.92 -1.11 -1.72", "S -1.92 -1.11 1.72", "S -1.92 -1.11 -1.72", "W -1.67 -2.85 0.00", "W 1.63 2.87 0.00", "W -3.30 -0.02 0.00", "W -1.64 2.87 0.00", "W 1.66 -2.85 0.00", "W 3.30 -0.02 0.00"]}], "lowest_neutral_shapes_of_the_search": [{"method": "r²SCAN+rVV10, roughly, in the small cell", "above_the_lowest_eV": 0.0, "net_spin_μB": 0, "structure": "One W lies 1.13 Å along the normal from a site of W, with 7 W at 2.26 and 3.48 (×6) Å and 3 S at 2.29 Å. From it, that site's other neighbours are 3 S at 3.62 Å. One W lies 1.13 Å along the normal from a site of W, with 7 W at 2.26 and 3.48 (×6) Å and 3 S at 2.29 Å."}, {"method": "r²SCAN+rVV10, roughly, in the small cell", "above_the_lowest_eV": 1.87, "net_spin_μB": 0, "structure": "One W lies 0.96 Å along the normal and 0.91 Å sideways from a site of W, with 5 S at 2.28, 2.33, 2.48, 2.61 and 2.76 Å and 5 W at 2.44, 2.78, 2.80, 3.53 and 3.70 Å. From it, that site's other neighbours are 2 S at 3.50 and 4.27 Å. One W lies 0.95 Å along the normal and 0.90 Å sideways from a site of W, with 5 S at 2.28, 2.33, 2.48, 2.61 and 2.77 Å and 5 W at 2.44, 2.78, 2.80, 3.53 and 3.69 Å. The sheet bends by 0.1 Å across the cell."}, {"method": "r²SCAN+rVV10, roughly, in the small cell", "above_the_lowest_eV": 2.07, "net_spin_μB": 0, "structure": "One W lies in the sheet's middle plane, in a hollow, with 6 S at 2.37 (×2), 2.48 (×2) and 2.59 (×2) Å and 5 W at 2.48, 2.51, 2.57, 3.63 and 3.82 Å. One W lies in the sheet's middle plane, in a hollow, with 6 S at 2.37 (×2), 2.48 (×2) and 2.59 (×2) Å and 5 W at 2.48, 2.51, 2.57, 3.62 and 3.81 Å. A site of W is empty, and around it S–S is 3.10 (×2), 3.16, 3.46 (×2), 3.60 (×3) and 3.61 Å, against 3.08 and 3.23 Å in the perfect sheet. Of the host's atoms, these have drawn together: W–W from 3.23 to 2.87 Å and W–W from 3.23 to 2.88 Å."}], "the_same_neutral_atoms_as_another_defect": {"lower_by_eV": {"HSE06": 0.76, "r²SCAN+rVV10": 0.68}, "method": "HSE06", "net_spin_μB": 0, "structure": "One S lies 2.12 Å outwards and 0.35 Å sideways from a site of S, with 1 W at 2.13 Å. From it, that site's other neighbours are 3 W at 3.84 and 4.34 (×2) Å. One W lies 0.31 Å outwards and 0.76 Å sideways from a site of S, with 3 S at 2.13 and 2.51 (×2) Å and 4 W at 2.61 (×2), 3.05 and 3.46 Å."}, "run_times": ["r²SCAN+rVV10 single point in our DFT code (48 atoms): 14 s on 4 vCPUs (AMD EPYC).", "r²SCAN+rVV10 rough relaxations of the search, up to eight in turn, in our DFT code, 15 runs (49 atoms): 64 to 2,476 s each on 4 vCPUs (AMD EPYC, Intel Xeon).", "relaxations with a learned potential, and not DFT (49 atoms): 12 s on one shared H100.", "relaxations with the learned potential PET-MAD, and not DFT (49 atoms): 142 s on 16 vCPUs (AMD EPYC).", "r²SCAN+rVV10 single point in our DFT code, 5 runs (108 to 109 atoms): 24 to 178 s each on 16 vCPUs (AMD EPYC, Intel Xeon, Intel Xeon 6975P-C).", "r²SCAN+rVV10 relaxation in our DFT code, 8 runs (109 atoms): 51 to 559 s each on 16 vCPUs (AMD EPYC, Intel Xeon).", "HSE06 single point in our DFT code (108 atoms): 12 s on one H200.", "HSE06 relaxation in our DFT code, 4 runs (109 atoms): 11 to 21 s each on one H100.", "r²SCAN+rVV10 search for a lower electronic state in our DFT code, 4 runs (109 atoms): 204 to 376 s each on 16 vCPUs (AMD EPYC, Intel Xeon).", "HSE06 search for a lower electronic state in our DFT code, 4 runs (109 atoms): 32 to 60 s each on one H100.", "screened hybrid single point in our DFT code (108 atoms): 218 s on 32 vCPUs (AMD EPYC).", "screened hybrid single point with a search for a lower electronic state in our DFT code, 3 runs (109 atoms): 39 to 77 s each on one H100.", "rev-vdW-DF2 single point in our DFT code (108 atoms): 20 s on 16 vCPUs (AMD EPYC).", "rev-vdW-DF2 relaxation with a search for a lower electronic state in our DFT code, 3 runs (109 atoms): 83 to 237 s each on 16 vCPUs (AMD EPYC, Intel Xeon).", "r²SCAN+rVV10 spin–orbit single point in our DFT code (108 atoms): 127 s on 32 vCPUs (Intel Xeon).", "r²SCAN+rVV10 spin–orbit single point with a search for a lower electronic state in our DFT code, 3 runs (109 atoms): 18 to 33 s each on one H100."]}